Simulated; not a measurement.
{"formula": "TeO2", "space_group": "Fdd2", "property": "band gap", "method": {"name": "HSE06, without phonons or spin–orbit coupling, but for the values that name the coupling", "program": "dft"}, "notes": ["HSE06's band edges were sought on its k-mesh, at points where the ground state's bands lie at or near their edges, and where its own levels pointed to a narrower gap. So a place that symmetry doesn't fix is usually taken from those bands, and is only rough.", "The change that spin–orbit coupling makes to the gap is from HSE06 made self-consistent with it.", "Coordinates of k are in the reciprocal axes of the conventional cell."], "structure": {"cell": {"a": 8.207, "b": 10.389, "c": 4.496}, "sites": [["Te", "8a", 0, 0, 0], ["O", "16b", 0.1015, 0.1879, 0.9641]], "relaxed_in": "r²SCAN", "starting_structure": "a calculated one from the Alexandria database"}, "values": {"band_gap_eV": 4.4, "gap_type": "indirect", "valence_top_at": "near k = (0.27, 1, 0.45)", "conduction_bottom_at": "Γ", "least_direct_gap_eV": 5.18, "least_direct_gap_at": "near k = (0, 0.69, 0.46)", "band_gap_with_spin_orbit_eV": 4.35, "least_direct_gap_with_spin_orbit_eV": 4.95}, "measured": ["Measured on TeO2 (amorphous): optical gap 3.79 eV (UV optical absorption).", "Measured on TeO2 (α, P41212): optical gap 3.75 eV.", "Measured on TeO2 (P41212): optical gap 3.69 eV (from a Tauc plot for an indirect gap, at room temperature, by diffuse reflectance, on a powder).", "Measured on TeO2 (alpha-TeO2 (paratellurite), P41212): smallest direct gap 3.79 eV (powder, diffuse reflectance spectroscopy)."], "ground_state": {"method": "r²SCAN", "program": "dft", "energy_above_hull_meV_per_atom": 14, "band_gap_eV": 3.56, "band_gap_with_spin_orbit_eV": 3.52, "magnetic_order": "none"}, "notes_on_the_results": {"notes": ["The remaining notes are on the crystal's structure and ground state.", "The crystal lies 14 meV per atom above another structure of this formula, a measured one (COD 1530871) in space group P4_32_12."], "on_the_method": {"known_error": "In our tests on crystals other than halides to which it gave 4 to 6 eV, HSE06 missed 14 measured band gaps by 0.4 eV on average, nearly always too narrow, and 28 edges of absorption by as much, either way."}}, "run_times": {"this_property": ["HSE06 single point with band energies, 2 runs (6 atoms): 9 s (45 k-points, bands at 2 k-points) and 14 s (75 k-points, bands at 7 k-points) on 16 vCPUs (AMD EPYC).", "HSE06+SOC single point with band energies (6 atoms, 45 k-points, bands at 2 k-points): 49 s on 16 vCPUs (AMD EPYC).", "Together these used 19 vCPU-minutes."]}}